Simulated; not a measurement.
{"defect": "interstitial H", "place": "1.2 Å from the electrode's outer plane at interface 1", "stack": "amorphous Al₂O₃ between W(110) electrodes with 6.2 more O per nm²", "series": ["Interstitial H, in a stack of amorphous Al₂O₃ between W(110) electrodes with 6.2 more O per nm², by its depth", "Interstitials at interface 1, in a stack of amorphous Al₂O₃ between W(110) electrodes with 6.2 more O per nm², by the element", "Interstitial H at the interface, for amorphous Al₂O₃ between electrodes, by the electrode"], "model": "The clean cell has 259 atoms and an area of 114 Å², with sides of 10.4 and 11.0 Å. It repeats the electrode and the oxide with no vacuum, so it's a shorted capacitor with two interfaces, whose outer planes of metal are 19.1 Å apart. The electrode is 5 atomic planes of bcc W(110). It has r²SCAN's lattice. The oxide has 7 O atoms beyond its formula for each interface. So thin a glass lies partly in layers along the electrodes. The learned potential PET-MAD melted the oxide and cooled it over 19 ps to its bulk's density, with springs that kept the electrode whole and the layers from mixing. r²SCAN took the lowest of 3 such stacks, tried 14 local disturbances on it (none of the last round lowered it by over 0.06 eV), and relaxed its atoms and period. It is one model, and a real interface has many structures. A barrier comes from a straight line through the oxide's inner potentials, extended towards the metal, though in a glass they can bend. ", "method": "Plane-wave PAW DFT, with waves that fade out about a cutoff of 510 eV and end at 561, a shifted 2×2×1 k-mesh and 0.2 eV of Gaussian smearing, extrapolated to none. The meta-GGA r²SCAN relaxed all the atoms. The screened hybrid HSE06, the meta-GGA LAK and the GGA PBEsol are single points on its structures. Each functional's last run had a search for lower electronic states, and a free spin unless a note says otherwise. A hybrid gives the oxide the widest gap of these, and is the least suited to the metal. The learned potential PET-MAD tried it in 14 voids of this region, and relaxed 27 more starts around the best. r²SCAN relaxed 5 of the resulting forms. Before r²SCAN's lowest form was chosen, another learned potential relaxed 64 distortions of the best so far, which gave no new form to try. The lattice is the clean stack's. Every formation energy includes r²SCAN's step to a 4×4×1 mesh, which is +0.01 eV. The oxide's band edges are its bulk's in the same functional, lined up by the potential at its inner atoms. A glass's lie in the tails of its bands. The cell is neutral, so any charge on the defect comes from the electrodes, whose Fermi level sets it. Every value is for this cell's 8.8 × 10¹³ defects per cm², with no correction to a lone defect. Inside the oxide that density favours smaller charges, lowers a positive defect's levels and raises a negative one's. No value has vibrations or temperature.", "known_errors": "Against 10 measured barriers for electrons, in stacks with stoichiometric interfaces, HSE06 was 1.34 eV off on average (42% of their size), mostly too low. That failed our check, as it did no better between like cases than predicting no change. Against 8 measured barriers for electrons, in stacks with oxidised interfaces, HSE06 was 0.80 eV off on average (25% of their size), mostly too low. That failed our check, as it did no better between like cases than predicting no change. A defect's shift of the barrier had the measured sign in 9 of 9 cases in HSE06, as a median over sites, though 7 of those medians were under 0.1 eV. No formation energy or size of a shift was checked. Where this model's barriers differ from a real gate's, a defect inside the oxide can take another charge there, and its energy differs by about its charge times that. In r²SCAN, doubling the cell's area (at one k-point) lowered the formation energies of charged defects inside the oxide by 0.07 to 0.21 eV in HfO₂ (four cases, averaging 3.5% of their mean size) and by 0.4 to 0.5 eV in SiO₂ (three, 23%). It moved two in amorphous Al₂O₃ by −0.1 and +0.7 eV, the second of which had rebuilt the small cell's glass, and two at an interface by up to 0.06 eV. A harder search, from other random starts, agreed within 0.02 eV in 22 of 23 sampled cases, and lowered one O vacancy in a glass by 1.4 eV (23%). Both used only PET-MAD. Further starts from another learned potential lowered 5 of 50 cases by over 0.1 eV, by a median of 0.4 eV (19%) and up to 4.8, and the method says whether this case had those. No search annealed, so a lower form can still be missed, above all in a glass.", "notes": ["In HSE06 and LAK the program warned that some Bader basins are unstable, as they can be in a metal, so those atoms' charges are less sure."], "conventions": "A formation energy exchanges atoms with H₂ molecules. Edges and peaks count from the Fermi level, and the near atoms' places from the defect, with z rising through the oxide from interface 1 to 2. The barrier runs from the Fermi level to the oxide's conduction edge. The bands' shift fades towards a far electrode because the two are shorted. The barrier's shift follows that of the bands back to the nearer interface, and a positive one raises the electrode's effective work function. A peak is one in the density of Kohn–Sham states on the oxide's atoms near the defect, between −5 and +2.8 eV, and isn't a charge transition level. An orbital of both spins that lay wholly on those atoms would count as two states.", "formation_energy_eV": {"HSE06": -0.61, "LAK": -0.52, "r²SCAN": -0.58, "PBEsol": -0.68}, "electron_barrier_of_the_clean_interface_eV": {"HSE06": 1.41, "LAK": 1.11, "r²SCAN": 1.11, "PBEsol": 0.68}, "shift_of_that_barrier_eV": {"HSE06": 0.01, "LAK": 0.01, "r²SCAN": 0.01, "PBEsol": 0.0}, "agreement_of_the_functionals": {"formation_energy": "the same sign in all, with a spread of 0.16 eV, or 27% of its mean size", "shift_of_the_barrier": "within 0.02 eV of zero in all, with a spread of 0.01 eV"}, "relaxed_structure": {"r²SCAN": {"bonds_angstrom": {"H260": {"W80": 1.86, "W76": 1.98, "W79": 2.25}}, "largest_move_of_a_host_atom_angstrom": {"within 5 Å": 0.05, "beyond": 0.03}, "near_atoms_angstrom": {"H260": [0.0, 0.0, 0.0], "W80": [1.01, -1.05, -1.15], "W76": [-1.55, -0.3, -1.2], "W79": [0.82, 1.61, -1.35], "O247": [0.56, -2.58, 0.28], "Al150": [-0.06, -0.01, 2.7], "O244": [-0.23, 2.72, 0.13], "O121": [-1.26, 1.24, 2.12], "O101": [2.68, -0.72, 0.11], "O248": [-2.8, -0.12, 0.35], "O210": [1.6, 1.18, 2.38], "O237": [1.2, -1.22, 2.64], "W72": [-1.72, 2.36, -1.34], "O214": [-1.54, -1.2, 2.55], "Al167": [-2.67, 0.12, 2.13], "Al141": [-0.74, 2.85, 1.84], "Al165": [1.96, -2.41, 1.55]}}}, "other_minima_without_the_electronic_search": {"r²SCAN": [{"eV_higher": 0.22, "bonded_to": "two W"}, {"eV_higher": 0.47, "bonded_to": "two W"}, {"eV_higher": 0.87, "bonded_to": "one O"}]}, "electrons": {"HSE06": {"oxide_edges_nearest_the_defect_in_the_clean_stack_eV": {"valence": -4.03, "conduction": 1.41}, "those_edges_as_the_layer_of_defects_shifts_them_eV": {"valence": -4.03, "conduction": 1.41}, "peaks_that_it_adds_in_that_gap": "none found", "bader_electrons_gained_by_the_electrode": -0.42, "bader_charges": {"H260": -0.45, "W80": 0.73, "W76": 0.51, "W79": 0.34}, "their_changes_from_the_clean_stack": {"W80": 0.19, "W76": 0.09, "W79": 0.07}, "spin_on_the_near_atoms_muB": 0.0, "shift_of_the_oxide's_bands_eV_by_distance_from_that_interface": {"4 Å": 0.0, "7 Å": 0.01, "10 Å": 0.01, "13 Å": 0.01, "15 Å": 0.0}}, "LAK": {"oxide_edges_nearest_the_defect_in_the_clean_stack_eV": {"valence": -3.38, "conduction": 1.11}, "those_edges_as_the_layer_of_defects_shifts_them_eV": {"valence": -3.37, "conduction": 1.11}, "peaks_that_it_adds_in_that_gap": "none found", "bader_electrons_gained_by_the_electrode": -0.47, "bader_charges": {"H260": -0.5, "W80": 0.75, "W76": 0.52, "W79": 0.34}, "their_changes_from_the_clean_stack": {"W80": 0.21, "W76": 0.1, "W79": 0.08}, "spin_on_the_near_atoms_muB": 0.0, "shift_of_the_oxide's_bands_eV_by_distance_from_that_interface": {"4 Å": 0.01, "7 Å": 0.01, "10 Å": 0.01, "13 Å": 0.01, "15 Å": 0.0}}, "r²SCAN": {"oxide_edges_nearest_the_defect_in_the_clean_stack_eV": {"valence": -3.26, "conduction": 1.11}, "those_edges_as_the_layer_of_defects_shifts_them_eV": {"valence": -3.26, "conduction": 1.11}, "peaks_that_it_adds_in_that_gap": "none found", "bader_electrons_gained_by_the_electrode": -0.42, "bader_charges": {"H260": -0.46, "W80": 0.72, "W76": 0.5, "W79": 0.33}, "their_changes_from_the_clean_stack": {"W80": 0.2, "W76": 0.09, "W79": 0.07}, "spin_on_the_near_atoms_muB": 0.0, "shift_of_the_oxide's_bands_eV_by_distance_from_that_interface": {"4 Å": 0.0, "7 Å": 0.0, "10 Å": 0.01, "13 Å": 0.01, "15 Å": 0.0}}, "PBEsol": {"oxide_edges_nearest_the_defect_in_the_clean_stack_eV": {"valence": -2.94, "conduction": 0.68}, "those_edges_as_the_layer_of_defects_shifts_them_eV": {"valence": -2.94, "conduction": 0.67}, "peaks_that_it_adds_in_that_gap": "none found", "bader_electrons_gained_by_the_electrode": -0.37, "bader_charges": {"H260": -0.4, "W80": 0.68, "W76": 0.48, "W79": 0.31}, "their_changes_from_the_clean_stack": {"W80": 0.18, "W76": 0.09, "W79": 0.07}, "spin_on_the_near_atoms_muB": 0.0, "shift_of_the_oxide's_bands_eV_by_distance_from_that_interface": {"4 Å": 0.0, "7 Å": 0.0, "10 Å": 0.0, "13 Å": 0.0, "15 Å": 0.0}}}, "run_times": ["survey of an interstitial's places with the learned potential PET-MAD (260 atoms): 313 s on 16 vCPUs (AMD EPYC).", "search of the defect's forms with the learned potential PET-MAD (260 atoms): 207 s on 16 vCPUs (Intel Xeon).", "relaxation with r²SCAN, 6 runs (259 to 260 atoms): 66 to 322 s each on 16 vCPUs (AMD EPYC, Intel Xeon).", "single point with r²SCAN, 4 runs (259 to 260 atoms): 133 to 910 s each on 32 vCPUs (AMD EPYC, Intel Xeon).", "relaxations with a learned potential, and not DFT (260 atoms): 12 s on one shared H100.", "single point with HSE06, 2 runs (259 to 260 atoms): 115 to 152 s each on one H200.", "single point with LAK, 2 runs (259 to 260 atoms): 511 to 1,045 s each on 32 vCPUs (AMD EPYC, Intel Xeon).", "single point with PBEsol, 2 runs (259 to 260 atoms): 203 to 647 s each on 32 vCPUs (AMD EPYC, Intel Xeon)."]}